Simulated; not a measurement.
{"formula": "CrMnCoGe", "space_group": "F-43m", "property": "orbital make-up of the electronic states", "method": {"name": "r²SCAN, with Löwdin's projections of the states", "program": "our DFT code", "known_error": "In our tests on 61 crystals, our DFT code and VASP agreed within 0.05 eV on a centre and 1 point on a share nine times in ten, but another choice of orbitals often changes a share by 10 to 60% of itself, and typically moves a centre by 0.1 eV, or by 0.3 for an early metal's d and 0.7 for a metal's p."}, "notes": ["Our DFT code projects the states on free atoms' orbitals, made orthogonal by Löwdin's method, and our own script averages over energy, so counts and shares are approximate.", "A shell's centre is the mean energy of the middle 80% of its filled states, over all its element's atoms, and its marks are the means around their 10% and 90% points. Its count includes its share of the bonds, so a formally empty shell has one too.", "Energies are from the Fermi level, and states are counted down to −12 eV, or −17 for Cr 3d, Ge 4s and Ge 4p. A shell may have gaps between its marks, so its centre is a mean and needn't be a level. Weight in a distant band can pull a mark far out, and the centre too.", "Densities of states are of both spins, and are converged to about 5%, except beside narrow peaks and in dips. Those at the Fermi level are averaged over about 0.1 eV, so beside a steep edge they take in its tail.", "The rest of the states lies in shells that aren't named, such as most elements' outer s, or in no orbital, as between the atoms. Most metals' empty p shells aren't projected on, so their neighbours' counts and shares take in part of that weight.", "The remaining notes are on the crystal's structure and ground state.", "r²SCAN puts the magnetic metals Cr, Fe and Co too low in energy beside many of their compounds, so one that has been made can seem unstable, most of all where that element is among its competing phases.", "r²SCAN can give a metal moments that are too large, or that the real one lacks, and can choose the wrong order."], "structure": {"cell": {"a": 5.807}, "sites": [["Cr", "4a", 0, 0, 0], ["Mn", "4c", 0.25, 0.25, 0.25], ["Co", "4d", 0.75, 0.75, 0.75], ["Ge", "4b", 0.5, 0.5, 0.5]], "relaxed_in": "r²SCAN", "starting_structure": "a calculated one from the Open Quantum Materials Database"}, "values": {"filled_shells": {"Cr 3d": {"electrons_per_atom": 5.1, "centre_eV": -2.12, "lower_mark_eV": -4.8, "upper_mark_eV": -0.6}, "Mn 3d": {"electrons_per_atom": 5.9, "centre_eV": -2.46, "lower_mark_eV": -4.6, "upper_mark_eV": -0.7}, "Co 3d": {"electrons_per_atom": 7.9, "centre_eV": -2.33, "lower_mark_eV": -4.3, "upper_mark_eV": -1.0}, "Ge 4s": {"electrons_per_atom": 1.4, "centre_eV": -10.09, "lower_mark_eV": -11.3, "upper_mark_eV": -4.8}, "Ge 4p": {"electrons_per_atom": 3.3, "centre_eV": -4.59, "lower_mark_eV": -6.5, "upper_mark_eV": -1.8}}, "states_at_the_fermi_level_per_eV_per_atom": 0.37, "mean_states_per_eV_per_atom_in_ranges_from_the_fermi_level": {"−1.5 to 0 eV": 1.2, "−0.3 to 0 eV": 0.57, "0 to 0.3 eV": 0.22, "0 to 1.5 eV": 0.75}, "shares_at_the_fermi_level_percent": {"Mn 3d": 43, "Cr 3d": 33, "Co 3d": 10, "Ge 4p": 6, "Ge 4s": 3, "the rest": 6}, "states_at_the_fermi_level_per_eV_per_atom_of_its_element": {"Cr 3d": 0.49, "Mn 3d": 0.63, "Co 3d": 0.14, "Ge 4s": 0.038, "Ge 4p": 0.084}}, "ground_state": {"method": "r²SCAN", "program": "our DFT code", "energy_above_hull_meV_per_atom": 146, "magnetic_order": "ferrimagnetic"}, "notes_on_the_results": {"notes": ["Within 1.5 eV of the Fermi level the density of states, per eV and atom and averaged over about 0.1 eV, is highest (2.15) at −1.10 eV. It stays above half of that from −1.63 to −0.88 eV, which reaches beyond those 1.5 eV. Within 1.5 eV of the Fermi level it is lowest (0.19) at +0.20 eV."]}, "run_times": {"this_property": ["Our DFT code, r²SCAN single point with density of states (4 atoms, 11×11×11 k-mesh, 20×20×20 k-mesh for the density of states, spin-polarised): 71 s on 4 vCPUs (Intel Xeon)."]}}